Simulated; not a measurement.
{"formula": "BaCaAuBi", "space_group": "F-43m", "property": "relaxed structure and formation energy", "method": {"name": "r²SCAN+rVV10", "program": "dft", "known_error": "On compounds with a large volume per atom in our tests, it missed measured formation enthalpies by 0.06 eV per atom and volumes by 1.7% on average. Its competing phases and elements may have used one too. Put on one zero, their energies agreed within 0.13 meV per atom in nine of ten, but about one magnetic run in fifty ended in another state."}, "notes": ["A learned potential took the relaxation's first steps, and DFT finished it. No distortion of lower symmetry was looked for, except any that an order of spins or orbitals brings, so the crystal may be unstable against one.", "The values with spin–orbit coupling rest on a further run, with no atom moved. All the others leave it out. In our tests on four compounds of Pb, formation energies lay 0.12 eV per atom below measured enthalpies on average without the coupling, and 0.03 below with it.", "The hull is built from a list of measured and predicted phases of these elements, in the same method. Most of those were relaxed by a learned potential and then loosely by DFT, which in a few left the potential's cell as it was.", "In our tests the cohesive energies of 22 transition metals missed by 0.4 eV per atom on average, and a compound carries its elements' errors in proportion.", "Without spin–orbit coupling, which lowers free atoms of Tl, Pb, Bi and Po, the cohesive energy is too high.", "The formation energy is relative to bcc Ba, fcc Ca, fcc Au and rhombohedral Bi.", "Our list of phases has no other structure of this formula, so none was compared.", "Without spin–orbit coupling, the gap in r²SCAN+rVV10 of a compound of Pb, Bi or Po can be far wider than the real one, as it is in PbTe and Bi₂Te₃.", "With spin–orbit coupling a gap in r²SCAN+rVV10 is usually too narrow, so it needn't be nearer the real one than the gap without."], "caution": "Some of these results are doubtful; see the notes after them.", "structure": {"cell": {"a": 7.942}, "sites": [["Ba", "4a", 0, 0, 0], ["Ca", "4b", 0.5, 0.5, 0.5], ["Au", "4c", 0.25, 0.25, 0.25], ["Bi", "4d", 0.75, 0.75, 0.75]], "relaxed_in": "r²SCAN+rVV10", "before_relaxation": {"source": "a calculated one from the Alexandria database", "space_group": "F-43m", "cell": {"a": 8.051}, "sites": [["Ba", "4a", 0, 0, 0], ["Ca", "4b", 0.5, 0.5, 0.5], ["Au", "4c", 0.25, 0.25, 0.25], ["Bi", "4d", 0.75, 0.75, 0.75]]}}, "values": {"formation_energy_eV_per_atom": -0.924, "energy_above_hull_meV_per_atom": 84, "cohesive_energy_eV_per_atom": 3.62, "band_gap_eV": 0.59, "gap_is_direct": false, "least_direct_gap_eV": 1.01, "density_g_per_cm3": 7.73, "volume_Å3_per_atom": 31.31, "magnetic_order": "none", "formation_energy_with_spin_orbit_eV_per_atom": -0.903, "band_gap_with_spin_orbit_eV": 0.43, "least_direct_gap_with_spin_orbit_eV": 0.64, "dimensions_of_bonding": 3, "is_polar": false, "nearest_neighbours_Å": {"Ba–Au": 3.44, "Ba–Bi": 3.44, "Ca–Au": 3.44}, "neighbours": {"Ba": "4 Au at 3.44 Å, 4 Bi at 3.44 Å and 6 Ca at 3.97 Å", "Ca": "4 Au at 3.44 Å, 4 Bi at 3.44 Å and 6 Ba at 3.97 Å", "Au": "4 Ba at 3.44 Å and 4 Ca at 3.44 Å", "Bi": "4 Ba at 3.44 Å and 4 Ca at 3.44 Å"}, "shortest_distances_of_other_pairs_Å": {"Au–Bi": 3.97}, "lowest_mixture_of_other_formulas": [{"formula": "Ca3Au5", "space_group": "P-62m", "share_of_atoms": 0.308, "formation_energy_eV_per_atom": -0.761, "structure_is_from": "Alexandria"}, {"formula": "Ba5AuBi3", "space_group": "P6_3/mcm", "share_of_atoms": 0.277, "formation_energy_eV_per_atom": -1.143, "structure_is_from": "our own calculations"}, {"formula": "Ca5AuBi3", "space_group": "Cmc2_1", "share_of_atoms": 0.242, "formation_energy_eV_per_atom": -1.041, "structure_is_from": "our own calculations"}, {"formula": "Ba5Bi4", "space_group": "Cmce", "share_of_atoms": 0.173, "formation_energy_eV_per_atom": -1.187, "structure_is_by_analogy": true}], "energy_above_that_mixture_meV_per_atom": 84}, "notes_on_the_results": {"notes": ["With a gap as narrow as this crystal's, r²SCAN+rVV10 can put the wrong valley lowest, as it does in Ge.", "No moments survive from a start with parallel spins.", "The band gap is indirect, from L to a point near k = (0.41, 0, 0). The least direct gap lies at a point near k = (0.42, 0.03, 0). Here k is in the reciprocal axes of the conventional cell.", "Spin–orbit coupling changes the gap by at most a third, and on average narrows the direct gaps by under a third of the least one, so the bands are taken not to be inverted by it."]}, "run_times": {"relaxation_and_ground_state": ["The learned potential PET-MAD, first guess at the structure, which DFT may not use (4 atoms): 10 s on 4 vCPUs (AMD EPYC).", "r²SCAN+rVV10 single point, 4 runs (4 atoms): from 6 s (5×5×5 k-mesh) to 8 s (7×7×7 k-mesh) on 4 vCPUs (AMD EPYC), summing to 30 s.", "r²SCAN+rVV10 relaxation (4 atoms, 5×5×5 k-mesh, 4 steps): 8 s on 4 vCPUs (AMD EPYC).", "r²SCAN+rVV10 single point with band energies, 5 runs (4 atoms, 6×6×6 k-mesh): from 8 s (bands at 14 k-points) to 13 s (bands at 58 k-points) on 4 vCPUs (AMD EPYC), summing to 56 s.", "r²SCAN+rVV10+SOC single point with band energies (4 atoms, 5×5×5 k-mesh, bands at 11 k-points): 12 s on 4 vCPUs (AMD EPYC).", "r²SCAN+rVV10+SOC single point with band energies (4 atoms, 5×5×5 k-mesh, with a search for the band edges over many further k-points): 12 s on 16 vCPUs (AMD EPYC).", "Together these used 11 vCPU-minutes."]}}